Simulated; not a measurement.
{"formula": "V5W4Ru", "space_group": "P4/mmm", "property": "Mössbauer parameters", "of": {"nucleus": "99Ru"}, "method": {"name": "r²SCAN", "program": "dft", "known_error": "In our tests its isomer shifts missed 11 measured ones by 0.06 mm/s on average, of a range of 1.9."}, "notes": ["The parameters are for atoms at rest. Velocities are for the γ ray of 89.4 keV. The coupling is eQVzz, for the excited level's tabulated quadrupole moment Q of +231 mb (Stone, IAEA, INDC(NDS)-0833, 2021).", "The isomer shift is against Ru metal, from the density at the nucleus by a straight line that is fitted to the measured shifts of 11 sites. Four of those are complex ions, which we calculated in salts of our own choice. We haven't compared this nucleus's calculated couplings with measured ones.", "Spin–orbit coupling is left out, which can move the gradients at and beside W. In our tests it moved some heavy elements' by next to nothing, and Bi's in Bi₂Se₃ by over half."], "values": {"sites": {"Ru": {"isomer_shift_mm_per_s": 0.06, "quadrupole_coupling_mm_per_s": -0.41, "Vzz_1e21_V_per_m2": -5.35, "asymmetry": 0, "Vzz_axis": "along c"}}}, "structure": {"cell": {"a": 3.047, "c": 15.311}, "sites": [["V", "1a", 0, 0, 0], ["V", "2g", 0, 0, 0.2023], ["V", "2g", 0, 0, 0.4019], ["W", "2h", 0.5, 0.5, 0.1007], ["W", "2h", 0.5, 0.5, 0.3024], ["Ru", "1d", 0.5, 0.5, 0.5]], "relaxed_in": "r²SCAN", "starting_structure": "a calculated one from the Alexandria database"}, "ground_state": {"method": "r²SCAN", "program": "dft", "energy_above_hull_meV_per_atom": 32, "magnetic_order": "none"}, "notes_on_the_results": {"notes": ["By Löwdin's projections, Ru's d orbitals hold 7.34 electrons, and dxy + dx²−y² − (dxz + dyz)/2 − dz² is 0.00, with z along the axis of Vzz. These counts move charge from anions to cations, so they compare only between sites with like neighbours, and to about 0.03 electron. A positive imbalance makes Vzz more positive, but uneven p orbitals, which aren't counted, often outweigh it."]}, "run_times": {"this_property": ["r²SCAN single point with electric field gradients (10 atoms, 2,888 k-points): 20 s on 16 vCPUs (Intel Xeon).", "r²SCAN single point with electric field gradients (10 atoms, 1,350 k-points): 86 s on 4 vCPUs (Intel Xeon).", "r²SCAN single point (10 atoms, 676 k-points): 56 s on 4 vCPUs (Intel Xeon).", "Together these used 15 vCPU-minutes."]}}